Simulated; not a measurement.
{"formula": "BaMg30CoO32", "space_group": "P4/mmm", "property": "Bader charges", "method": {"name": "r²SCAN+U (U = 2.3 eV on Co), with Bader's analysis of the density", "program": "our DFT code", "known_error": "In our tests on over 100 crystals, our DFT code's and VASP's mean charges of an element differed by 0.01 e in the median, and by about 0.3 e at most, in perchlorates, where our DFT code's match a calculation with all the electrons."}, "notes": ["Sites are numbered by element in the order of the structure's list, and are given only where an element's atoms differ by 0.05 e or more.", "A Bader charge is not an oxidation state: in a salt it's usually smaller, and in an alloy it also counts how the atoms share the space.", "Our own script averages the atoms' charges, and gives any maximum of the density on a bond between two like atoms of a non-metal or metalloid to those atoms.", "The remaining notes are on the crystal's structure and ground state.", "In our tests on oxides, the gap in r²SCAN with a U missed measured ones by 0.5 eV on average, and was about as often too wide as too narrow.", "r²SCAN+U can choose the wrong magnetic order, or give one to a crystal that really has none."], "caution": "The crystal's structure or ground state is in some doubt; see the notes after the results.", "values": {"mean_charges_e": {"Ba": 1.36, "Mg": 1.74, "Co": 1.31, "O": -1.72}, "charges_of_unlike_sites_e": {"O1": -1.58, "O2": -1.74, "O3": -1.74, "O4": -1.68, "O5": -1.69, "O6": -1.74, "O7": -1.74, "O8": -1.74}, "mean_basin_volumes_Å3": {"Ba": 18.1, "Mg": 4.6, "Co": 8.8, "O": 14.4}}, "structure": {"cell": {"a": 8.555, "c": 8.533}, "sites": [["Ba", "1a", 0, 0, 0], ["Mg", "1c", 0.5, 0.5, 0], ["Mg", "1d", 0.5, 0.5, 0.5], ["Mg", "2e", 0, 0.5, 0.5], ["Mg", "2f", 0, 0.5, 0], ["Mg", "4j", 0.2572, 0.2572, 0], ["Mg", "4k", 0.2501, 0.2501, 0.5], ["Mg", "8s", 0.2582, 0, 0.2572], ["Mg", "8t", 0.2509, 0.5, 0.2511], ["Co", "1b", 0, 0, 0.5], ["O", "2g", 0, 0, 0.2775], ["O", "2h", 0.5, 0.5, 0.2513], ["O", "4i", 0, 0.5, 0.2548], ["O", "4l", 0.2785, 0, 0], ["O", "4m", 0.2599, 0, 0.5], ["O", "4n", 0.2556, 0.5, 0], ["O", "4o", 0.252, 0.5, 0.5], ["O", "8r", 0.2493, 0.2493, 0.2497]], "relaxed_in": "r²SCAN+U (U = 2.3 eV on Co)", "starting_structure": "a calculated one from the Materials Project"}, "ground_state": {"method": "r²SCAN+U", "program": "our DFT code", "energy_above_hull_meV_per_atom": 86, "magnetic_order": "ferromagnetic", "kind_of_order_is_decided_in_this_method": false}, "notes_on_the_results": {"notes": ["The remaining notes are on the crystal's structure and ground state.", "The magnetic order is undecided, since the lowest states are too close to rank with confidence. The spins lie 8.5 Å or more apart and hardly couple, so they would be paramagnetic at all but the lowest temperatures.", "The gap depends on the order: in r²SCAN+U and on the same k-points, another state, with opposed spins and no net moment, has a gap that is 0.29 eV wider."]}, "run_times": {"this_property": ["Our DFT code, r²SCAN+U single point with Bader charges (64 atoms, 54 k-points, spin-polarised): 2.5 min on 16 vCPUs (Intel Xeon)."]}}